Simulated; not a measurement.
{"formula": "TlCoFeF6", "space_group": "P-1", "property": "effective masses", "method": {"name": "r²SCAN+U without spin–orbit coupling or phonons, as the bare bands' conductivity masses, averaged over each edge's carriers at 300 K", "program": "The DFT code and BoltzTraP2 26.3.1"}, "notes": ["A carrier's mass is the harmonic mean over directions.", "The distance to the next band is the least at one k-point, among the states within 0.1 eV of the edge.", "A density-of-states mass is that of one band with both spins which would hold as many carriers.", "Spin–orbit coupling on its heavy atoms can change the masses markedly.", "The moments are held in their order, which a real crystal may have lost at 300 K. Another order, even of nearly the same energy, can halve or double a heavy mass.", "Values are capped at 50 mₑ. A heavier mass is only rough, and the interpolation's noise can make it far too light.", "These masses can depend strongly on the U, and with the same U two codes differed by a quarter in one of our tests. Real carriers in such a crystal may hop as small polarons, which are left out.", "Coordinates of k are in the reciprocal axes of the conventional cell.", "The remaining notes are on the crystal's structure and ground state.", "In our tests on five chlorides and bromides, the gap in r²SCAN with a U was up to 1.5 eV too narrow. We have tested no fluoride, whose gap may be several eV too narrow.", "r²SCAN+U can choose the wrong magnetic order, or give one to a crystal that really has none.", "With a U, an order of the d orbitals can distort a crystal far more than it really does."], "caution": "Some of these results are doubtful; see the notes after them.", "structure": {"cell": {"a": 7.309, "b": 7.392, "c": 7.404, "alpha": 60.09, "beta": 60.59, "gamma": 60.62}, "sites": [["Tl", "2i", 0.3675, 0.3239, 0.3185], ["Co", "1a", 0, 0, 0], ["Co", "1d", 0.5, 0, 0], ["Fe", "1b", 0, 0, 0.5], ["Fe", "1c", 0, 0.5, 0], ["F", "2i", 0.0595, 0.0745, 0.6755], ["F", "2i", 0.0642, 0.6718, 0.0758], ["F", "2i", 0.0639, 0.6893, 0.6895], ["F", "2i", 0.3087, 0.3246, 0.9465], ["F", "2i", 0.3101, 0.9484, 0.3267], ["F", "2i", 0.3253, 0.9182, 0.9298]], "relaxed_in": "r²SCAN+U (U = 2.3 eV on Co and 2.5 eV on Fe)", "starting_structure": "a calculated one from the Alexandria database"}, "values": {"electron_mass_mₑ": "over 50", "electron_masses_by_direction_mₑ": {"at 6° from [01−1]": "over 50", "at 6° from [011]": "over 50", "at 5° from the normal to the bc plane": "over 50"}, "electron_density_of_states_mass_mₑ": 36, "effective_density_of_conduction_states_at_300_K_per_cm3": 5.3e+21, "conduction_bottom_at": "zone-boundary point k = (0, 0, 0.5)", "distance_to_the_next_conduction_band_of_its_spin_eV": 0.02, "distance_to_the_conduction_bottom_of_the_other_spin_eV": 0.0, "hole_mass_mₑ": 12, "hole_masses_by_direction_mₑ": {"along a": 4.6, "at 12° from [1−1−1]": "over 50", "at 12° from [01−1]": "over 50"}, "hole_density_of_states_mass_mₑ": 11, "effective_density_of_valence_states_at_300_K_per_cm3": 9.4e+20, "valence_top_at": "zone-boundary point k = (0, 0.5, 0)", "distance_to_the_next_valence_band_of_its_spin_eV": 0.05, "distance_to_the_valence_top_of_the_other_spin_eV": 0.01}, "ground_state": {"method": "r²SCAN+U", "program": "dft", "energy_above_hull_meV_per_atom": 18, "magnetic_order": "ferrimagnetic"}, "notes_on_the_results": {"notes": ["The conduction band comes within 0.02 eV of its bottom at the zone-boundary point k = (0, 0.5, 0) too.", "Electrons, whose edge lies at the zone-boundary point k = (0, 0, 0.5): 120 mₑ at 6° from [01−1], 230 at 6° from [011] and 550 at 5° from the normal to the bc plane, with a harmonic mean of 210. Their band comes within 0.02 eV of that edge at the zone-boundary point k = (0, 0.5, 0), where the gap counts as direct. Their density-of-states mass, that of one band with both spins which would hold as many carriers as all their valleys do, is 35.5 mₑ. At the edge's own wavevector, the next band of its spin lies 0.02 eV higher. Among the states within 0.1 eV of the edge, that vertical distance is no smaller. The other spin's edge lies at about the same level.", "Holes, whose edge lies at the zone-boundary point k = (0, 0.5, 0): 4.57 mₑ along a, 63 at 12° from [1−1−1] and 120 at 12° from [01−1], with a harmonic mean of 12.3. Their density-of-states mass, that of one band with both spins which would hold as many carriers as all their valleys do, is 11.2 mₑ. At the edge's own wavevector, the next band of its spin lies 0.14 eV lower. Among the states within 0.1 eV of the edge, that vertical distance falls to about 0.05 eV. The other spin's edge lies about 0.01 eV lower.", "The remaining notes are on the crystal's structure and ground state.", "The crystal's relaxation moved far from the starting structure.", "The crystal's relaxation began in space group Imma with 18 atoms in the primitive cell, and didn't keep that symmetry.", "Its opposed Co and Fe moments are equal, as in an antiferromagnet, and it counts as ferrimagnetic only because no symmetry relates their sites."], "on_the_method": {"known_error": "We have no test on magnets or on bands as narrow as its electrons' and holes', whose masses depend strongly on the functional and the U, and whose real carriers often hop as small polarons."}}, "run_times": {"this_property": ["r²SCAN+U single point with band energies, 4 runs (18 atoms, 5×5×5 k-mesh, spin-polarised): from 16 s (bands at 112 k-points) to 1.7 min (bands at 320 k-points) on 16 vCPUs, summing to 4.2 min.", "BoltzTraP2, band interpolation and Boltzmann transport (18 atoms, 10 bands, 374 irreducible k-points): 11 s on 4 vCPUs (AMD EPYC).", "Together these used 67 vCPU-minutes."]}}